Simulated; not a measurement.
{"formula": "Sc4AgZn3", "space_group": "R-3m", "property": "Bader charges", "method": {"name": "r²SCAN, with Bader's analysis of the density", "program": "our DFT code", "known_error": "In our tests on over 100 crystals, our DFT code's and VASP's mean charges of an element differed by 0.01 e in the median, and by about 0.3 e at most, in perchlorates, where our DFT code's match a calculation with all the electrons."}, "notes": ["Sites are numbered by element in the order of the structure's list, and are given only where an element's atoms differ by 0.05 e or more.", "A Bader charge is not an oxidation state: in a salt it's usually smaller, and in an alloy it also counts how the atoms share the space.", "Our own script averages the atoms' charges, and gives any maximum of the density on a bond between two like atoms of a non-metal or metalloid to those atoms.", "Electrons between the atoms, as in an electride, count as an atom's unless the density has a maximum there."], "structure": {"cell": {"a": 4.742, "c": 23.238}, "sites": [["Sc", "6c", 0, 0, 0.1268], ["Sc", "6c", 0, 0, 0.3767], ["Ag", "3a", 0, 0, 0], ["Zn", "3b", 0, 0, 0.5], ["Zn", "6c", 0, 0, 0.2498]], "relaxed_in": "r²SCAN", "starting_structure": "a calculated one from the Alexandria database"}, "values": {"mean_charges_e": {"Sc": 1.48, "Ag": -1.64, "Zn": -1.42}, "charges_of_unlike_sites_e": {"Zn1": -1.46, "Zn2": -1.4}, "mean_basin_volumes_Å3": {"Sc": 12.3, "Ag": 27.7, "Zn": 24.7}}, "ground_state": {"method": "r²SCAN", "program": "our DFT code", "energy_above_hull_meV_per_atom": 5, "magnetic_order": "none"}, "run_times": {"this_property": ["Our DFT code, r²SCAN single point with Bader charges (8 atoms, 784 k-points): 22 s on 4 vCPUs (AMD EPYC)."]}}